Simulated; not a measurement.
{"formula": "BaAgNiF6", "space_group": "C2", "property": "refractive index and optical absorption", "method": {"name": "r²SCAN+U by independent particles, moved to HSE06's gap, without excitons, local fields, phonons or spin–orbit coupling", "program": "dft", "known_error": "We have no test on magnets, and in our tests on 54 other crystals with direct gaps over 1.2 eV, it missed the refractive index measured below the gap by 3% on average."}, "notes": ["The onsets share the error of HSE06's gap. In our tests on 44 magnetic insulators of 3d metals, HSE06 missed the measured gap, mostly an edge of absorption, by 0.7 eV on average, and was usually too wide.", "The remaining notes are on the crystal's structure and ground state.", "r²SCAN+U can choose the wrong magnetic order, or give one to a crystal that really has none."], "caution": "Some of these results are doubtful; see the notes after them.", "values": {"refractive_index_at_long_wavelengths": 1.58, "electronic_permittivity": 2.49, "refractive_index_at_589_nm": 1.64, "refractive_index_at_589_nm_by_polarisation": {"at 33° from c": 1.52, "at 35° from a": 1.64, "along b": 1.74}, "birefringence_at_long_wavelengths": 0.152, "birefringence_at_589_nm": 0.221, "abbe_number": null, "onset_of_direct_absorption_at_1_per_μm_eV": 2.49, "onset_above_band_gap_eV": 0.09, "onset_of_direct_absorption_at_10_per_μm_eV": 2.9, "direct_absorption_at_589_nm_per_μm": 0, "efficiency_of_an_ideal_solar_cell_0.5_μm_thick_by_direct_absorption_percent": 7.5}, "structure": {"cell": {"a": 5.734, "b": 9.434, "c": 5.534, "beta": 91.91}, "sites": [["Ag", "2a", 0, 0, 0], ["Ba", "2b", 0, 0.3292, 0.5], ["Ni", "2a", 0, 0.6629, 0], ["F", "4c", 0.1307, 0.8257, 0.2051], ["F", "4c", 0.1453, 0.5272, 0.2281], ["F", "4c", 0.1995, 0.1581, 0.1872]], "relaxed_in": "r²SCAN+U (U = 2.4 eV on Ni)", "starting_structure": "a calculated one from the Alexandria database"}, "ground_state": {"method": "r²SCAN+U", "program": "dft", "energy_above_hull_meV_per_atom": 63, "magnetic_order": "antiferromagnetic", "kind_of_order_is_decided_in_this_method": false}, "notes_on_the_results": {"notes": ["Every transition is moved up by 1.41 eV, which makes the least direct gap 2.40 eV, as in HSE06. That is also its band gap.", "The transition across r²SCAN+U's least direct gap is forbidden or nearly so: its Kane energy 2|p|²/m is under 0.01 eV. No transition at that point up to 3.0 eV higher has a mean Kane energy of 1 eV.", "Some polarisation reaches 1 per μm at 2.46 eV, and at 2.99 eV all of them do, a spread of 0.53 eV. The first polarisation lies at 19° from a and the last at 25° from c, 83° apart. In between, the strongest absorption falls back to 0.01 per μm, at 2.61 eV.", "Up to 9 eV, the mean ε₂, smoothed, has peaks of 1.4 at 3.0 eV, 1.5 at 5.0 eV, 0.85 at 5.7 eV and 0.84 at 6.3 eV.", "The mean index rises by 0.0588 from 656 to 486 nm, for an Abbe number of 10.8, which doesn't count, since the crystal absorbs at or near those wavelengths.", "Sunlight (AM1.5G) offers 7.5 mA/cm² above the band gap of 2.40 eV, of which a film 500 nm thick on a mirror, with no reflection at its front, absorbs 3.9. With only the radiative loss of a perfect absorber with that gap, a film's efficiency would be 7.5%. That is as uncertain as the absorption near the edge.", "The shift exceeds the gap that it corrects, so the strength of the absorption near the edge is uncertain. Where that absorption is strong, the index is uncertain too, even at long wavelengths. In a magnet one shift for all transitions is crude, and those within an ion's own shell, which colour many such crystals, are missing.", "The remaining notes are on the crystal's structure and ground state.", "The magnetic order is undecided, since the lowest states are too close to rank with confidence.", "The crystal has moments on Ag, which has no U, and in our tests on such compounds the gap in r²SCAN+U was typically a third of HSE06's."]}, "run_times": {"this_property": ["HSE06 single point with band energies (18 atoms, 24 k-points, bands at 5 k-points, spin-polarised): 90 s on 16 vCPUs (AMD EPYC).", "r²SCAN+U single point with independent-particle optics, 2 runs (18 atoms, 128 k-points, spin-polarised): 94 s (1 k-point for the optics, 45 empty bands) and 22 min (81 empty bands) on 16 vCPUs (AMD EPYC).", "Together these used 6.6 vCPU-hours."]}}